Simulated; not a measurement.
{"formula": "Sr5AuP", "space_group": "P2_1/m", "property": "electric field gradients and quadrupole couplings", "method": {"name": "r²SCAN", "program": "dft", "known_error": "These runs use the DFT code's usual PAW data, as the ground state did."}, "notes": ["The gradients are for atoms at rest. Vzz is the tensor's principal value of largest size. A coupling is the size of eQVzz/h, for the isotope's tabulated quadrupole moment Q (Stone, IAEA, INDC(NDS)-0833, 2021). A site's number counts its element's sites in the structure's order.", "Spin–orbit coupling is left out, which can move the gradients at and beside Au. In our tests it moved some heavy elements' by next to nothing, and Bi's in Bi₂Se₃ by over half.", "The gradients are those of the magnetic state, whose order, uneven filling of the orbitals or slight distortion can give a site a gradient or an asymmetry that the structure's symmetry forbids. Where it makes a site's atoms differ, the largest is given. An NQR line leaves out the hyperfine field of that order, which would split it.", "The remaining notes are on the crystal's structure and ground state.", "r²SCAN can give a metal moments that are too large, or that the real one lacks, and can choose the wrong order."], "caution": "Some of these results are doubtful; see the notes after them.", "structure": {"cell": {"a": 8.041, "b": 4.32, "c": 17.075, "beta": 90.91}, "sites": [["Sr", "2e", 0.0625, 0.25, 0.2091], ["Sr", "2e", 0.1314, 0.25, 0.5921], ["Sr", "2e", 0.4008, 0.25, 0.8019], ["Sr", "2e", 0.6244, 0.25, 0.5915], ["Sr", "2e", 0.7858, 0.25, 0.0009], ["Au", "2e", 0.6268, 0.25, 0.3399], ["P", "2e", 0.0835, 0.25, 0.8914]], "relaxed_in": "r²SCAN", "starting_structure": "a calculated one from the Alexandria database"}, "values": {"sites": {"Sr1": {"Vzz_1e21_V_per_m2": 7.45, "asymmetry": 0.13, "isotope": "87Sr", "quadrupole_coupling_size_MHz": 54.9, "highest_NQR_line_MHz": 9.14}, "Sr2": {"Vzz_1e21_V_per_m2": 3.18, "asymmetry": 0.45, "isotope": "87Sr", "quadrupole_coupling_size_MHz": 23.4, "highest_NQR_line_MHz": 3.84}, "Sr3": {"Vzz_1e21_V_per_m2": -5.51, "asymmetry": 0.03, "isotope": "87Sr", "quadrupole_coupling_size_MHz": 40.6, "highest_NQR_line_MHz": 6.77}, "Sr4": {"Vzz_1e21_V_per_m2": -1.63, "asymmetry": 0.95, "isotope": "87Sr", "quadrupole_coupling_size_MHz": 12.0, "highest_NQR_line_MHz": 1.85}, "Sr5": {"Vzz_1e21_V_per_m2": 0.77, "asymmetry": 0.81, "isotope": "87Sr", "quadrupole_coupling_size_MHz": 5.7, "highest_NQR_line_MHz": 0.897}, "Au": {"Vzz_1e21_V_per_m2": -16.6, "asymmetry": 0.34, "Vzz_axis": "at 82° to its shortest bond (to Sr)", "isotope": "197Au", "quadrupole_coupling_size_MHz": 220, "highest_NQR_line_MHz": 112}, "P": {"Vzz_1e21_V_per_m2": -1.47, "asymmetry": 0.63}}}, "ground_state": {"method": "r²SCAN", "program": "dft", "energy_above_hull_meV_per_atom": 42, "magnetic_order": "ferromagnetic", "kind_of_order_is_decided_in_this_method": false}, "notes_on_the_results": {"notes": ["The gradient at Au is less sure than the known error says. Those of linear gold(I) were 11 to 38% too small, and those of square-planar gold(III) up to 1.9 mm/s off, most of all where the measured one is near zero.", "At Sr1, Sr2, Sr3, Sr4, Sr5 and P, a coarser mesh of k-points may change the gradient by up to a quarter, or by 0.04 × 10²¹ V/m² where it is small.", "Where the asymmetry is near 1, Vzz's sign and axis say little.", "The remaining notes are on the crystal's structure and ground state.", "The magnetic order is undecided, since no order with opposed spins was tried."]}, "run_times": {"this_property": ["r²SCAN single point with electric field gradients (14 atoms, 330 k-points, spin-polarised): 6.5 min on 16 vCPUs (Intel Xeon).", "r²SCAN single point with electric field gradients on a coarser k-mesh as a check (14 atoms, 144 k-points, spin-polarised): 4.1 min on 16 vCPUs (Intel Xeon).", "Together these used 2.8 vCPU-hours."]}}